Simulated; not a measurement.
{"property": "core-level binding energies and their shifts (XPS)", "surface": "bare α-Al₂O₃(0001)", "species": "SiH2(NEt2)2 (bis(diethylamino)silane), adsorbed whole. 2 of its N are each bonded to 1 Al of the surface; its Si is bonded to 1 O of the surface.", "structure_from": "r²SCAN+rVV10 in our DFT code relaxed it, after a search with a learned potential. It's the lowest structure found in which the adsorbate stays whole, and its reactions, which may lead lower, weren't searched for. In that functional it lies at -3.35 eV from the clean slab and the free adsorbate.", "series": ["Core levels after adsorption of the disubstituted silanes, SiH2X2, on bare α-Al₂O₃(0001), changing the group X", "Core levels after adsorption of SiH2(NEt2)2 on bare oxides, changing the oxide", "Core levels after adsorption of SiH2(NEt2)2 on α-Al₂O₃(0001), changing how the surface is ended"], "slab": "The slab was cut from the bulk crystal, with 4 Al–O₃–Al layers, of which the lowest is held. Its back is bare and relaxed. Here its cell has 56 Al, 84 O, Si, 22 H, 8 C and 2 N in all, on 1.37 nm², which makes 0.73 of the added species per nm².", "definition": "A binding energy is the energy that takes one electron out of that atom's core shell, with the other electrons relaxed and the nuclei held, as in the main line of an X-ray photoelectron spectrum (XPS). It counts from the clean face's vacuum level, with the substrate's own lines held where they are on the clean face, as spectra are aligned in practice. A measured spectrum counts from the sample's Fermi level, and so lies several eV lower, so it's the distances between the lines here, the substrate's included, that compare with one. A shift is this line less the other, so that a positive one is a higher binding energy. Its initial-state part is the change in the depth of the shell's Kohn–Sham level without a hole, and its final-state part is the rest, which is negative where the hole is better screened. Satellites, multiplets and vibrations are left out.", "method": "Plane-wave PAW DFT in VASP 6.6.1, in r²SCAN, HSE06 and PBEsol, all on that one structure, with a cutoff of 450 eV, real-space projectors, Gaussian smearing of 0.05 eV, the Γ point, and the Coulomb kernel cut off across the vacuum. The PAW files are Al_GW, O, Si_GW, H, C and N_GW. Each energy is the difference of two self-consistent total energies, with and without the hole (ΔSCF). The hole is spherical and has no spin, and the rest of the core is frozen. The runs have no spin. The electron leaves the slab. Our own classical correction turns the thin slab, with a hole in every cell, into a thick solid with one hole. It treats the hole as a charge in a layered dielectric (after Komsa and Pasquarello, Phys. Rev. Lett. 110, 095505, 2013), whose permittivity is the slab's own answer to a field in r²SCAN. With a hole the bands' fillings are held, with few or no empty bands, so VASP's warnings of too few bands and of their order are expected. The energy is minimised until a step gains under 3 meV, or for at most 16 steps (twice, if those still gain over 30), in PBEsol from the ground state's orbitals, and then in each other functional from the last one's. That aims at the state which grows out of the ground state, though where the hole pulls an empty level down, electrons can drift into it. Charges are Bader's, from critic2, and count the hole's own. They're only a rough guide to a shift, since a hole makes its atom's basin swell, and the border between two atoms of one element moves easily. So a species' gain of Bader electrons overstates what the hole draws from the slab, most of all where its atom is bonded to the surface. A bond here is a distance within about 0.4 Å of the sum of two covalent radii.", "scale": "The calculation gives only differences, so each functional is made to match one measured line of each element, which no shift depends on: Si 2p3/2 at 107.1 eV in SiH4 gas (our estimate from the 107.3 eV that Ozaki et al., 2016 give for Si 2p, which we take for the doublet's centre); N 1s at 405.52 eV in NH3 gas (as given by Jana and Herbert, 2023); C 1s at 290.84 eV in CH4 gas (as given by Wang and Chong, 2025); O 1s at 539.9 eV in H2O gas (as given by Ozaki et al., 2016); Al 2p3/2 at 72.7 eV from the Fermi level in aluminium (as given by Preobrajenski et al., 2021), with HSE06 made to match r²SCAN on AlCl3 gas instead. ", "known_errors": "Our lab check was on OH, water and small molecules on oxides, half of them on TiO₂. r²SCAN missed 14 measured shifts between two lines of one element in one sample by 0.30 eV on average, or 11% of their mean size (HSE06 by 0.31 eV and PBEsol by 0.29 eV), and by 1.1 at most, and had the right sign in 14 of the 14 of 0.2 eV or more. It missed 4 distances between lines of unlike elements by 0.34 eV on average, or 0.16% (HSE06 by 0.26 eV and PBEsol by 0.53 eV), and by 0.5 at most. That met our own marks. It had no case like this one, with such a species on this sort of substrate, so these values' errors may be larger. The scale of Al is set in a metallic crystal, and carries over to other materials less well. On such scales r²SCAN's binding energies of gases were off from measurements by -0.1 to +0.1 eV for Sn, -1.2 to -0.3 eV for Ti, -1.1 to -0.3 eV for Cr, +0.3 to +0.4 eV for Fe and +0.2 to +0.9 eV for Co (at most 0.3%), and no other element was tested. A distance between such a line and another element's has that error too, and shifts between like compounds should be surer. On the molecules by which we chose the PAW files, r²SCAN's shifts differed on average from those of all-electron PySCF, whose whole core relaxes, by 0.18 eV for Si (7%; 6 molecules; 0.11 eV in the final-state part alone), 0.04 eV for N (1%; 8 molecules; 0.02 eV in the final-state part alone), 0.05 eV for C (1%; 10 molecules; 0.03 eV in the final-state part alone), 0.03 eV for O (2%; 8 molecules; 0.05 eV in the final-state part alone) and 0.15 eV for Al (6%; 6 molecules; 0.09 eV in the final-state part alone). In tests on a few insulators and semiconductors, a line moved by 0.03 eV on average and 0.16 at most with the holes twice as far apart, at the same coverage (21 holes, in PBEsol); by 0.03 eV on average and 0.10 at most with a thicker slab (9 holes, in PBEsol); by 0.01 eV on average and 0.08 at most with a finer k-mesh (15 holes, in PBEsol); by 0.03 eV on average and 0.13 at most with a cutoff of 600 eV and exact projectors (9 holes, in r²SCAN). Between our thin slabs of one compound, the distance of the substrate's own lines from each other varies by up to about 0.4 eV (0.7 in SrTiO₃). No shift of a surface species from a free molecule was checked against measurements, and such a one also has the error of the face's vacuum level. The lines are for this coverage, and include the field of the species in the other cells. In three PBEsol tests outside metals, a quarter of the coverage moved a line by 0.14 to 0.37 eV, or 14 to 27% of the species' change to the vacuum level. A line also depends on its structure: bonds 0.02 Å shorter moved one molecule's Hf 4f by 0.22 eV.", "doubts_on_the_structure": ["It counts as whole, but has 2 Si–N bonds stretched by over 18%, and so has gone part of the way to a reaction."], "substrate": {"about": "Its own lines are of a hole on one atom near the clean slab's middle, which is only 3 Å under its outermost atoms, moved by their initial-state shifts to the mean of that element's atoms there.", "binding_energy_eV": {"Al 2p3/2": {"r²SCAN": 78.69, "HSE06": 78.57, "PBEsol": 78.47}, "O 1s": {"r²SCAN": 535.34, "HSE06": 535.24, "PBEsol": 535.46}}, "electronic_permittivity_in_the_slab's_middle_in_r²SCAN": 3.2, "change_of_the_vacuum_level_from_the_clean_face's_in_r²SCAN_eV": -0.45}, "lines": [{"line": "Si 2p3/2", "atom": "Si1", "which_is": "Si in SiH2(NEt2)2, bonded to 2 H and 2 N, and to O of the surface", "atoms_like_it_with_itself": 1, "bond_lengths_ang": {"H": [1.48, 1.48], "N": [2.02, 2.04], "surface O": [1.74]}, "height_over_the_clean_face's_outermost_heavy_atom_ang": 1.9, "binding_energy_eV": {"r²SCAN": 106.48, "HSE06": 106.56, "PBEsol": 106.38}, "shifts": [{"from": "free SiH2(NEt2)2's Si bonded to 2 H and 2 N", "eV": {"r²SCAN": 0.36, "HSE06": 0.4, "PBEsol": 0.32}, "initial-state_part_in_r²SCAN_eV": 1.38, "final-state_part_in_r²SCAN_eV": -1.02}], "in_r²SCAN": {"bader_charge_without_and_with_the_hole_e": [2.85, 2.27], "species'_gain_of_bader_electrons_with_the_hole": 0.27, "correction_for_the_hole's_images_already_included_eV": 2.52}}, {"line": "N 1s", "atom": "N2", "which_is": "N in SiH2(NEt2)2, bonded to 2 C and Si, and to Al of the surface", "atoms_like_it_with_itself": 2, "bond_lengths_ang": {"C": [1.48, 1.48], "Si": [2.04], "surface Al": [1.88]}, "height_over_the_clean_face's_outermost_heavy_atom_ang": 2.3, "binding_energy_eV": {"r²SCAN": 403.42, "HSE06": 403.48, "PBEsol": 403.58}, "shifts": [{"from": "free SiH2(NEt2)2's N bonded to 2 C and Si", "eV": {"r²SCAN": -0.12, "HSE06": -0.09, "PBEsol": -0.12}, "initial-state_part_in_r²SCAN_eV": 0.81, "final-state_part_in_r²SCAN_eV": -0.93}], "in_r²SCAN": {"bader_charge_without_and_with_the_hole_e": [-1.55, -1.34], "species'_gain_of_bader_electrons_with_the_hole": 0.14, "range_of_the_like_atoms'_initial-state_shifts_from_this_one_eV": [0.0, 0.15], "correction_for_the_hole's_images_already_included_eV": 2.56}}, {"line": "C 1s", "atom": "C3", "which_is": "C in SiH2(NEt2)2, bonded to 2 H, N and C", "atoms_like_it_with_itself": 4, "bond_lengths_ang": {"H": [1.09, 1.1], "N": [1.49], "C": [1.52]}, "height_over_the_clean_face's_outermost_heavy_atom_ang": 2.8, "binding_energy_eV": {"r²SCAN": 290.56, "HSE06": 290.6, "PBEsol": 290.57}, "shifts": [{"from": "free SiH2(NEt2)2's C bonded to 2 H, N and C", "eV": {"r²SCAN": -0.61, "HSE06": -0.6, "PBEsol": -0.61}, "initial-state_part_in_r²SCAN_eV": 0.31, "final-state_part_in_r²SCAN_eV": -0.92}], "in_r²SCAN": {"bader_charge_without_and_with_the_hole_e": [0.3, -0.76], "species'_gain_of_bader_electrons_with_the_hole": 0.11, "correction_for_the_hole's_images_already_included_eV": 2.59}}, {"line": "C 1s", "atom": "C4", "which_is": "C in SiH2(NEt2)2, bonded to 3 H and C", "atoms_like_it_with_itself": 4, "bond_lengths_ang": {"H": [1.09, 1.09, 1.09], "C": [1.52]}, "height_over_the_clean_face's_outermost_heavy_atom_ang": 3.0, "binding_energy_eV": {"r²SCAN": 289.71, "HSE06": 289.72, "PBEsol": 289.71}, "shifts": [{"from": "free SiH2(NEt2)2's C bonded to 3 H and C", "eV": {"r²SCAN": -0.5, "HSE06": -0.49, "PBEsol": -0.51}, "initial-state_part_in_r²SCAN_eV": 0.27, "final-state_part_in_r²SCAN_eV": -0.77}], "in_r²SCAN": {"bader_charge_without_and_with_the_hole_e": [-0.02, -1.09], "species'_gain_of_bader_electrons_with_the_hole": 0.09, "range_of_the_like_atoms'_initial-state_shifts_from_this_one_eV": [0.0, 0.27], "correction_for_the_hole's_images_already_included_eV": 2.61}}, {"line": "O 1s", "atom": "O5", "which_is": "surface O bonded to 2 Al, and to Si of the species", "atoms_like_it_with_itself": 1, "bond_lengths_ang": {"Al": [1.85, 1.94], "species Si": [1.74]}, "height_over_the_clean_face's_outermost_heavy_atom_ang": 0.2, "binding_energy_eV": {"r²SCAN": 536.74, "HSE06": 536.66, "PBEsol": 536.8}, "shifts": [{"from": "the substrate's own line", "eV": {"r²SCAN": 1.4, "HSE06": 1.42, "PBEsol": 1.33}, "initial-state_part_in_r²SCAN_eV": 1.36, "final-state_part_in_r²SCAN_eV": 0.04}], "in_r²SCAN": {"bader_charge_without_and_with_the_hole_e": [-1.67, -0.97], "correction_for_the_hole's_images_already_included_eV": 2.37}}, {"line": "Al 2p3/2", "atom": "Al6", "which_is": "surface Al bonded to 3 O, and to N of the species", "atoms_like_it_with_itself": 1, "bond_lengths_ang": {"O": [1.73, 1.73, 1.74], "species N": [1.9]}, "height_over_the_clean_face's_outermost_heavy_atom_ang": 0.3, "binding_energy_eV": {"r²SCAN": 77.81, "HSE06": 77.74, "PBEsol": 77.72}, "shifts": [{"from": "the substrate's own line", "eV": {"r²SCAN": -0.88, "HSE06": -0.84, "PBEsol": -0.76}, "initial-state_part_in_r²SCAN_eV": -1.08, "final-state_part_in_r²SCAN_eV": 0.2}], "in_r²SCAN": {"bader_charge_without_and_with_the_hole_e": [2.46, 2.93], "correction_for_the_hole's_images_already_included_eV": 2.36}}, {"line": "Al 2p3/2", "atom": "Al7", "which_is": "surface Al bonded to 3 O, and to N of the species", "atoms_like_it_with_itself": 1, "bond_lengths_ang": {"O": [1.7, 1.71, 1.85], "species N": [1.88]}, "height_over_the_clean_face's_outermost_heavy_atom_ang": 0.4, "binding_energy_eV": {"r²SCAN": 78.34, "HSE06": 78.27, "PBEsol": 78.22}, "shifts": [{"from": "the substrate's own line", "eV": {"r²SCAN": -0.35, "HSE06": -0.3, "PBEsol": -0.25}, "initial-state_part_in_r²SCAN_eV": -0.54, "final-state_part_in_r²SCAN_eV": 0.19}], "in_r²SCAN": {"bader_charge_without_and_with_the_hole_e": [2.46, 2.91], "correction_for_the_hole's_images_already_included_eV": 2.37}}], "agreement_of_the_functionals": {"shifts_whose_sign_they_agree_on": 6, "shifts_whose_sign_they_disagree_on": 0, "other_shifts_within_0.1_eV_of_zero_in_one_or_more": 1, "their_mean_span": "0.07 eV, or 11% of the shifts' mean size"}, "clean_face's_top_atoms'_binding_energies_in_r²SCAN_eV": ["Al bonded to 3 O, 0.0 Å deep: 79.04", "O bonded to 3 Al, 0.1 Å deep: 535.48", "Al bonded to 6 O, 1.0 Å deep: 78.19", "Al bonded to 6 O, 1.3 Å deep: 78.65"], "structure": {"about": "In Å, with z along the outward normal. The atoms with lines are numbered, and the rest of the species and the slab's nearest atoms follow.", "cell_ang": [[12.576, 0.0, 0.0], [-6.288, 10.891, 0.0], [0.0, 0.0, 22.0]], "atoms": ["Si1 0.00 0.00 0.00", "N2 0.40 -1.97 0.37", "C3 0.76 2.65 0.88", "C4 0.57 4.15 1.07", "O5 0.02 -0.43 -1.69", "Al6 -0.49 2.55 -1.62", "Al7 0.40 -2.23 -1.49", "H -1.36 -0.25 0.53", "H 1.36 0.28 0.52", "C -1.70 1.93 2.35", "C -1.68 2.23 0.87", "N -0.37 1.98 0.19", "H -1.40 0.90 2.56", "H -1.05 2.59 2.93", "H -2.72 2.05 2.74", "H -2.42 1.63 0.34", "H -1.97 3.28 0.70", "H 0.95 2.18 1.85", "H 1.65 2.48 0.27", "H -0.25 4.39 1.74", "H 0.40 4.65 0.11", "H 1.49 4.57 1.50", "C -0.84 -2.40 2.53", "C -0.71 -2.69 1.04", "C 1.72 -2.19 1.01", "C 2.13 -3.65 1.09", "H -0.92 -1.33 2.71", "H 0.02 -2.78 3.09", "H -1.73 -2.89 2.92", "H -0.59 -3.77 0.88", "H -1.63 -2.41 0.52", "H 2.45 -1.65 0.40", "H 1.73 -1.72 2.00", "H 1.47 -4.22 1.75", "H 2.13 -4.11 0.11", "H 3.14 -3.72 1.51", "O -0.89 -3.15 -2.10", "O 1.92 -2.67 -2.13", "O -0.77 4.19 -2.09", "O -1.78 1.52 -2.15", "O 1.04 1.97 -2.19", "Al -1.41 -0.01 -2.94", "Al 1.35 0.57 -3.34", "O 1.79 4.61 -2.07", "O 1.01 -5.09 -2.06", "O -2.53 -1.12 -2.07", "O -2.71 6.17 -2.08", "O 2.64 -0.04 -2.10", "O -0.27 0.91 -4.22", "O -1.09 -1.45 -4.17", "O 0.17 6.64 -2.07", "Al -0.50 -4.67 -2.95", "Al -2.28 4.63 -2.93", "Al 2.17 3.11 -2.96", "O 1.68 -1.07 -4.22", "Al 3.05 -1.57 -2.95", "O -2.02 3.21 -4.25", "O 0.82 3.59 -4.26", "O -3.42 3.54 -2.07", "O 3.69 2.67 -2.09"]}, "run_times": ["the ground state of a slab in VASP, in PBEsol and then r²SCAN and then HSE06, with its answer to a field (173 atoms): 1,841 s on 16 vCPUs (Intel Xeon).", "a core hole of a slab in VASP, in PBEsol and then r²SCAN and then HSE06, 7 runs (173 atoms): 1,019 to 1,556 s each on 16 vCPUs (AMD EPYC, Intel Xeon)."]}